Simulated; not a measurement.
{"formula": "Y6MgRh2", "space_group": "Immm", "property": "plasma frequency and Fermi velocity", "method": {"name": "r²SCAN", "program": "The DFT code and BoltzTraP2 26.3.1", "known_error": "In our tests on 28 metals, its plasma frequencies missed the measured ones by 13% in the median and were mostly too high, most of all in the magnets Fe and FeSn, at 1.7 and 2.6 times the measured."}, "notes": ["BoltzTraP2 interpolated the bands from 1530 irreducible k-points. The sums over the Fermi surface are at 300 K, without spin–orbit coupling. The plasma frequency is Drude's, unscreened. All electrons are taken to have one mean free path λ, which isn't calculated. Correlations that make electrons heavier are left out."], "values": {"plasma_frequency_eV": 1.57, "rms_fermi_velocity_1e5_m_per_s": 1.57, "resistivity_times_mean_free_path_1e-16_ohm_m2": 34.7, "lowest_plasma_frequency_eV": 1.16, "highest_plasma_frequency_eV": 1.98, "resistivity_times_mean_free_path_along_best_axis_1e-16_ohm_m2": 22.9, "resistivity_times_mean_free_path_along_worst_axis_1e-16_ohm_m2": 58.6}, "structure": {"cell": {"a": 9.454, "b": 9.676, "c": 10.439}, "sites": [["Y", "8l", 0, 0.2002, 0.2359], ["Y", "8m", 0.3098, 0, 0.3245], ["Y", "8n", 0.287, 0.1809, 0], ["Mg", "2a", 0, 0, 0], ["Mg", "2c", 0.5, 0.5, 0], ["Rh", "4g", 0, 0.3279, 0], ["Rh", "4j", 0.5, 0, 0.1287]], "relaxed_in": "r²SCAN", "starting_structure": "a calculated one from the Alexandria database"}, "ground_state": {"method": "r²SCAN", "program": "dft", "energy_above_hull_meV_per_atom": 19, "magnetic_order": "none"}, "notes_on_the_results": {"notes": ["The plasma frequency is 1.98 eV along a, 1.44 along c and 1.16 along b, with a root mean square of 1.57. On their own k-mesh, these sums have 1.01 states per eV and atom at the Fermi level.", "The resistivity times λ is 22.9 × 10⁻¹⁶ Ω m² along a, 38.8 along c and 58.6 along b, with a harmonic mean of 34.7."]}, "run_times": {"this_property": ["r²SCAN single point with band energies, 3 runs (18 atoms, 96 k-points): from 50 s (bands at 38 k-points) to 1.9 min (bands at 216 k-points) on 4 vCPUs, summing to 4.0 min.", "r²SCAN single point with band energies, 5 runs (18 atoms, 96 k-points): from 28 s (bands at 320 k-points) to 2.4 min (bands at 765 k-points) on 16 vCPUs, summing to 5.8 min.", "r²SCAN single point with band energies, 2 runs (18 atoms, 96 k-points): 5 s (bands at 320 k-points) and 5 s (bands at 765 k-points) on one H100 GPU.", "BoltzTraP2, band interpolation and Boltzmann transport, 5 runs (18 atoms): from 2 s (10 bands, 38 irreducible k-points) to 19 s (11 bands, 1,530 irreducible k-points) on 4 vCPUs (AMD EPYC), summing to 32 s.", "Together these used 1.8 vCPU-hours and 10 s of an H100."]}}